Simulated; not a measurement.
{"formula": "La5AgAl4", "space_group": "P4/mmm", "property": "plasma frequency and Fermi velocity", "method": {"name": "r²SCAN", "program": "The DFT code and BoltzTraP2 26.3.1", "known_error": "In our tests on 28 metals, its plasma frequencies missed the measured ones by 13% in the median and were mostly too high, most of all in the magnets Fe and FeSn, at 1.7 and 2.6 times the measured."}, "notes": ["BoltzTraP2 interpolated the bands from 210 irreducible k-points. The sums over the Fermi surface are at 300 K, without spin–orbit coupling. The plasma frequency is Drude's, unscreened. All electrons are taken to have one mean free path λ, which isn't calculated. Correlations that make electrons heavier are left out."], "values": {"plasma_frequency_eV": 2.6, "rms_fermi_velocity_1e5_m_per_s": 3.74, "resistivity_times_mean_free_path_1e-16_ohm_m2": 31.4, "lowest_plasma_frequency_eV": 1.98, "highest_plasma_frequency_eV": 2.85, "resistivity_times_mean_free_path_along_best_axis_1e-16_ohm_m2": 25.7, "resistivity_times_mean_free_path_along_worst_axis_1e-16_ohm_m2": 55.6}, "structure": {"cell": {"a": 3.776, "c": 19.447}, "sites": [["La", "1a", 0, 0, 0], ["La", "2g", 0, 0, 0.198], ["La", "2g", 0, 0, 0.3963], ["Ag", "1d", 0.5, 0.5, 0.5], ["Al", "2h", 0.5, 0.5, 0.0986], ["Al", "2h", 0.5, 0.5, 0.2995]], "relaxed_in": "r²SCAN", "starting_structure": "a calculated one from the Alexandria database"}, "ground_state": {"method": "r²SCAN", "program": "dft", "energy_above_hull_meV_per_atom": 69, "magnetic_order": "none"}, "notes_on_the_results": {"notes": ["The plasma frequency is 2.85 eV in the ab plane and 1.98 along c, with a root mean square of 2.60. On their own k-mesh, these sums have 0.51 states per eV and atom at the Fermi level.", "The resistivity times λ is 25.7 × 10⁻¹⁶ Ω m² in the ab plane and 55.6 along c, with a harmonic mean of 31.4."]}, "run_times": {"this_property": ["r²SCAN single point with band energies (10 atoms, 162 k-points, bands at 44 k-points): 23 s on 4 vCPUs (AMD EPYC).", "r²SCAN single point with band energies, 4 runs (10 atoms, 162 k-points): from 12 s (bands at 98 k-points) to 26 s (bands at 320 k-points) on 16 vCPUs (AMD EPYC), summing to 79 s.", "BoltzTraP2, band interpolation and Boltzmann transport, 3 runs (10 atoms, 10 bands): from 3 s (44 irreducible k-points) to 3 s (210 irreducible k-points) on 4 vCPUs (AMD EPYC), summing to 9 s.", "Together these used 23 vCPU-minutes."]}}